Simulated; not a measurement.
{"formula": "SrGeO3", "space_group": "P-1", "property": "surface energy and band edges", "of": {"face": "(0 1 0)", "termination": "3 O, with 2 Sr at 0.44 Å beneath it as cut"}, "method": {"name": "r²SCAN on a slab, with HSE06 for the band edges that are marked so", "program": "dft", "known_error": "In our tests on ten faces, ionisation energies were on average 0.4 eV off in HSE06 and 0.8 in r²SCAN, and up to 1.1 and 1.7 too low (MgO), and seven faces' affinities 0.3 and 0.4 eV off on average, and up to 0.9 and 1.2; the surface energy is untested."}, "notes": ["The band edges are the crystal's own, and leave out the face's states in the gap.", "The cut breaks 10.3 Sr–O (2.53 to 3.15 Å) bonds per nm², besides 4.1 Sr–O (3.25 to 3.32 Å) contacts, for the two new faces together.", "The slab is bare and stoichiometric. A learned potential (PET-OMat) chose its cut and starting positions, from which r²SCAN relaxed it, with its middle held. A reconstruction may have been missed.", "The remaining notes are on the crystal's structure and ground state.", "The gap in r²SCAN is typically 20 to 30% too narrow, by our tests."], "values": {"surface_energy_J_per_m2": 0.44, "ionisation_energy_eV": 6.13, "electron_affinity_eV": 2.0, "ionisation_energy_hse06_eV": 6.94, "electron_affinity_hse06_eV": 1.69, "gap_at_face_eV": 3.99, "filled_surface_states_above_valence_top_eV": 0.14, "tensile_surface_stress_averaged_over_directions_N_per_m": 0.0, "outer_atoms_move_out_from_slab_middle_A": {"O": {"least": -0.15, "greatest": 0.02}}}, "structure": {"cell": {"a": 8.664, "b": 9.956, "c": 11.178, "alpha": 73.93, "beta": 89.95, "gamma": 77.87}, "sites": [["Sr", "2i", 0.0681, 0.1484, 0.1562], ["Sr", "2i", 0.1011, 0.1488, 0.5155], ["Sr", "2i", 0.2483, 0.4979, 0.0105], ["Sr", "2i", 0.2486, 0.5023, 0.5087], ["Sr", "2i", 0.4153, 0.8501, 0.3371], ["Sr", "2i", 0.4237, 0.8425, 0.9858], ["Ge", "2i", 0.0032, 0.4952, 0.7507], ["Ge", "2i", 0.1056, 0.7909, 0.2165], ["Ge", "2i", 0.2406, 0.2034, 0.861], ["Ge", "2i", 0.2546, 0.7949, 0.7108], ["Ge", "2i", 0.4, 0.2037, 0.359], ["Ge", "2i", 0.4972, 0.5068, 0.7487], ["O", "2i", 0.0037, 0.5866, 0.86], ["O", "2i", 0.0426, 0.4141, 0.4035], ["O", "2i", 0.0774, 0.8963, 0.635], ["O", "2i", 0.0903, 0.1094, 0.8434], ["O", "2i", 0.1234, 0.6265, 0.178], ["O", "2i", 0.1308, 0.7631, 0.3757], ["O", "2i", 0.1849, 0.3684, 0.7403], ["O", "2i", 0.2308, 0.8965, 0.1409], ["O", "2i", 0.2436, 0.76, 0.8708], ["O", "2i", 0.2507, 0.2393, 0.0035], ["O", "2i", 0.2732, 0.1024, 0.3294], ["O", "2i", 0.3148, 0.6288, 0.6745], ["O", "2i", 0.3675, 0.2398, 0.5009], ["O", "2i", 0.3836, 0.3672, 0.2382], ["O", "2i", 0.4015, 0.8937, 0.6467], ["O", "2i", 0.42, 0.0971, 0.8444], ["O", "2i", 0.4539, 0.5865, 0.3588], ["O", "2i", 0.4949, 0.4154, 0.903]], "relaxed_in": "r²SCAN", "starting_structure": "a measured one from the Crystallography Open Database", "slab": {"atoms": 180, "thickness_A": 28.0, "surface_cell": {"a": 8.66, "b": 11.18, "gamma": 90.1}}}, "ground_state": {"method": "r²SCAN", "program": "dft", "energy_above_hull_meV_per_atom": 0, "magnetic_order": "none"}, "run_times": {"this_property": ["The learned potential PET-OMat, first guess at the structure, which DFT may not use (60 atoms): 22 s on 4 vCPUs (AMD EPYC).", "The learned potential PET-OMat, screening and relaxations of candidate slabs, 4 runs: from 4.0 min (at most 128 atoms, 1 face) to 23 min (at most 128 atoms, 13 faces) on 16 vCPUs (AMD EPYC), summing to 40 min.", "r²SCAN relaxation in a fixed cell, 6 runs (4 k-points, cell with vacuum): from 24 s (60 atoms, 5 steps) to 2.7 min (180 atoms, 6 steps) on 16 vCPUs (AMD EPYC), summing to 9.6 min.", "r²SCAN single point, 12 runs: from 18 s (60 atoms, 4 k-points, cell with vacuum) to 2.7 min (180 atoms, 6 k-points, cell with vacuum) on 16 vCPUs (AMD EPYC), summing to 10 min.", "r²SCAN single point with band energies, 5 runs: from 10 s (60 atoms, 8 k-points, bands at 1 k-point) to 5.3 min (180 atoms, 6 k-points, bands at 17 k-points, cell with vacuum) on 16 vCPUs (AMD EPYC), summing to 13 min.", "HSE06 single point with band energies (60 atoms, 8 k-points, bands at 1 k-point): 58 s on 32 vCPUs (AMD EPYC).", "HSE06 single point, 3 runs (cell with vacuum): from 84 s (60 atoms, 4 k-points) to 4.0 min (120 atoms, 4 k-points) on 16 vCPUs (AMD EPYC), summing to 7.9 min.", "Together these used 22 vCPU-hours.", "These runs were for 3 cuts of its faces together."]}}